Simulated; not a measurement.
{"material": "amorphous SiO₂/largely crystalline HfO₂ with an oxide layer of V", "family": "dipole layers between amorphous silica and largely crystalline hafnia", "design": {"dopant": "V", "codopant": null, "share": 50}, "added_cations_1e14_per_cm2": {"V": 7.26}, "method": "Learned potentials made this structure. NEP89 quenched the two films, and PET-MAD relaxed them, and then, with every mass set to 25 u, melted the middle of the stack at 5000 K, held it at 3200 K for 4.5 ps, cooled it to 1400 K in 9 ps and then to 100 K, and relaxed it. r²SCAN at 500 eV (PAW, Γ point, dipole correction) then relaxed it for up to 12 steps, towards 0.12 eV/Å. Atoms tagged 0 stayed where the potentials put them, and those tagged 2 moved as one body. The undoped stacks' and crystalline oxides' values were calculated beforehand in the DFT code, with the same PAW files. A threshold shift is the vacuum step of a blank, which is the same stack with a layer of HfO₂, less this stack's.", "check_against_measurements": "This method missed its check: for six elements, differences between mean shifts were 0.32 V off, where 0.25 was allowed and predicting no change gives 0.44. That supports a large change's direction, and not its size. The other quantities are unchecked. No measured shift was compared for V.", "limits": "There is no silicon channel, gate metal or fixed charge, and the layer was put at the interface by hand. The potentials have no explicit long-range electrostatics. PET-MAD's energies favour large dipoles more than r²SCAN's do, so it probably exaggerates differences between layers. The slab's free faces can set its gap. The melt's height is fixed by an assumed volume for each oxide, which the added thickness mostly repeats.", "note": "This is one small glass. Its step scatters from glass to glass by 0.6 to 1.2 V, depending on the layer, so only the mean of many is a prediction. A state's shares are as the DFT code divides it among the atoms, and another division would give other shares.", "zero_of_the_shifts": "The blank only adds HfO₂ to HfO₂, which should shift nothing, yet its vacuum step lies 0.26 ± 0.05 V from that of the stack with no layer, for an unknown cause. So the zero of these shifts is unsure by about that much, and those from the blank were mostly more negative than the measured ones.", "threshold_shift_of_all_cells_V": {"mean": -0.254, "standard_error": 0.067, "cells": 125, "mean_from_the_stack_with_no_layer": 0.003}, "r2SCAN": {"vacuum_step_hafnia_less_silica_eV": -1.936, "slab_gap_eV": 1.8, "highest_filled_state_shares": {"O": 0.95, "Si": 0.0, "Hf": 0.05, "V": 0.0}, "lowest_empty_state_shares": {"O": 0.24, "Si": 0.0, "Hf": 0.02, "V": 0.74}, "threshold_shift_V": 0.276, "largest_force_left_eV_per_angstrom": 0.059, "dopants": {"V": {"effective_coordination_number": 3.88, "oxygen_bond_angstrom": 1.729, "share_of_its_oxygens_on_Si": 0.11, "share_of_its_oxygens_on_Hf": 0.52}}, "Si_O_Si_bridges": 46, "oxygens_on_one_Si": 4, "O_O_bonds": 0}, "structure_from_the_learned_potentials": {"cell_angstrom": [10.5, 10.5, 30.0], "elements": "O O O O O O Si O O O O Si O Si O O O O O O Si Si O O O Si O O Si Si O O Si O O O Si Si O O O Si O Si O Si O O O O O Si Si Si O O Si Si O Si O Si O Si O O O Si O O O Si O Hf Hf O O Hf O Hf Hf O O Hf O O Hf O O O O O Hf Hf Hf O O O O O O Hf O Hf O O O Hf O Hf O Hf Hf Hf O O Hf O O O O O O Hf O O O O O O O O Hf O O O Hf Hf O O Hf Hf O O O O V V O V O V V O O O O V O O V O O O V O O O O O O O", "tags": "0111001010010010101010111001010000101100101101000110011100100100110111011222112211222222211111112221222212221112211111212111122211211221212221111111111111111111111111111111", "positions_angstrom": [[5.513, 0.102, 5.591], [9.509, 0.669, 9.77], [9.973, 4.171, 14.71], [6.618, 7.068, 10.09], [1.048, 9.253, 6.354], [4.401, 6.578, 8.479], [4.334, 3.799, 9.717], [0.268, 1.223, 5.55], [5.586, 1.17, 12.617], [9.171, 1.807, 7.536], [7.974, 6.078, 5.422], [5.674, 2.805, 12.376], [6.774, 4.021, 6.4], [9.333, 6.546, 8.164], [7.975, 0.393, 11.981], [2.059, 8.61, 8.668], [8.694, 8.877, 10.546], [5.366, 3.629, 8.482], [9.201, 6.518, 9.779], [2.837, 3.448, 9.042], [5.277, 7.605, 9.381], [8.251, 4.642, 6.2], [4.016, 5.182, 10.546], [7.952, 7.034, 12.237], [4.796, 3.806, 13.307], [6.03, 10.327, 8.605], [4.247, 4.987, 6.437], [6.169, 0.068, 10.201], [10.263, 1.562, 8.688], [2.596, 8.38, 10.202], [8.074, 7.434, 7.609], [4.642, 2.486, 6.183], [9.298, 1.867, 5.916], [9.106, 3.44, 5.478], [0.003, 10.395, 12.002], [2.879, 0.58, 6.09], [6.412, 0.0, 11.83], [2.645, 5.61, 11.346], [4.71, 0.629, 8.064], [7.489, 8.835, 5.495], [7.223, 3.242, 12.698], [4.408, 0.924, 6.474], [1.991, 6.988, 10.787], [1.543, 0.383, 11.851], [7.22, 0.104, 7.551], [4.421, 5.364, 13.671], [5.75, 8.758, 8.368], [9.016, 5.047, 7.59], [2.831, 7.26, 6.534], [1.831, 1.758, 11.027], [4.208, 5.463, 15.271], [1.318, 0.357, 6.47], [1.547, 7.996, 7.261], [1.624, 3.125, 10.149], [3.032, 5.729, 12.907], [1.571, 4.415, 11.123], [7.268, 7.373, 6.175], [4.265, 6.544, 6.857], [6.173, 9.013, 12.471], [5.257, 3.793, 6.869], [1.049, 0.831, 8.007], [6.675, 7.574, 13.121], [5.643, 7.14, 6.215], [7.098, 10.354, 5.94], [5.076, 2.907, 10.859], [4.205, 8.242, 10.395], [0.276, 7.023, 7.543], [9.185, 10.324, 11.089], [5.525, 6.437, 13.138], [0.258, 2.96, 9.32], [8.124, 0.929, 5.278], [8.124, 7.366, 10.66], [6.156, 1.288, 16.77], [0.407, 1.925, 24.291], [0.408, 7.18, 24.29], [5.66, 3.078, 24.713], [7.464, 2.382, 19.158], [5.725, 3.5, 19.387], [9.162, 8.329, 24.714], [9.159, 9.765, 23.186], [0.429, 0.916, 20.578], [9.179, 9.973, 21.015], [2.153, 8.327, 24.716], [7.407, 7.181, 24.295], [7.407, 0.676, 22.705], [3.907, 0.675, 22.703], [2.158, 4.514, 23.193], [5.658, 8.329, 24.722], [9.158, 5.887, 24.663], [5.662, 4.773, 20.996], [0.088, 2.013, 18.82], [5.666, 7.257, 20.852], [5.699, 8.719, 19.398], [2.292, 9.138, 19.113], [7.431, 0.936, 20.635], [9.357, 7.168, 20.599], [7.411, 3.402, 22.898], [3.908, 5.927, 22.708], [0.411, 5.918, 22.71], [5.736, 4.011, 17.303], [0.409, 3.392, 22.901], [3.907, 7.178, 24.294], [5.655, 0.638, 24.66], [2.157, 9.763, 23.184], [9.355, 4.068, 17.374], [0.408, 8.642, 22.891], [2.161, 5.885, 24.664], [5.659, 4.518, 23.189], [0.703, 2.278, 16.295], [3.946, 1.042, 20.582], [7.387, 10.044, 19.178], [5.657, 9.766, 23.19], [9.162, 4.516, 23.192], [7.484, 6.142, 20.597], [2.111, 5.373, 21.087], [0.248, 5.017, 19.339], [9.198, 3.486, 19.476], [5.628, 10.016, 21.043], [2.156, 3.074, 24.721], [8.737, 8.525, 17.148], [3.908, 3.401, 22.904], [2.149, 1.893, 20.784], [1.193, 7.435, 19.68], [3.989, 6.086, 20.526], [7.508, 4.822, 18.976], [9.157, 0.635, 24.658], [3.909, 8.649, 22.905], [0.407, 0.668, 22.706], [9.245, 2.023, 20.938], [9.001, 4.69, 21.11], [7.407, 5.928, 22.71], [9.836, 2.845, 12.453], [8.986, 8.777, 19.28], [9.158, 3.077, 24.718], [5.656, 5.887, 24.663], [0.636, 10.223, 16.023], [7.408, 1.932, 24.287], [4.214, 1.044, 17.139], [7.407, 8.649, 22.904], [2.156, 0.633, 24.657], [3.907, 1.928, 24.289], [3.675, 4.471, 16.859], [2.215, 9.872, 20.901], [8.776, 1.499, 14.395], [1.589, 4.802, 16.609], [4.062, 4.94, 18.892], [0.544, 0.867, 17.36], [8.774, 3.01, 13.606], [2.142, 0.552, 17.918], [0.178, 3.931, 16.216], [8.921, 1.033, 17.091], [0.51, 6.121, 20.532], [2.03, 9.974, 14.831], [2.263, 9.686, 11.058], [0.259, 9.906, 18.886], [7.377, 7.531, 19.148], [5.987, 8.655, 17.19], [7.34, 8.619, 16.174], [7.438, 5.877, 16.313], [2.072, 0.523, 13.387], [7.422, 4.442, 16.949], [5.673, 2.08, 20.933], [3.502, 2.652, 16.285], [4.247, 2.212, 18.866], [7.738, 1.312, 15.993], [1.981, 8.469, 14.37], [3.449, 10.202, 15.796], [7.187, 7.747, 14.641], [7.607, 3.213, 15.671], [3.748, 7.715, 19.276], [7.416, 10.153, 15.393], [4.163, 10.172, 18.904]]}, "structure_after_r2SCAN": {"cell_angstrom": [10.5, 10.5, 30.0], "elements": "O O O O O O Si O O O O Si O Si O O O O O O Si Si O O O Si O O Si Si O O Si O O O Si Si O O O Si O Si O Si O O O O O Si Si Si O O Si Si O Si O Si O Si O O O Si O O O Si O Hf Hf O O Hf O Hf Hf O O Hf O O Hf O O O O O Hf Hf Hf O O O O O O Hf O Hf O O O Hf O Hf O Hf Hf Hf O O Hf O O O O O O Hf O O O O O O O O Hf O O O Hf Hf O O Hf Hf O O O O V V O V O V V O O O O V O O V O O O V O O O O O O O", "tags": "0111001010010010101010111001010000101100101101000110011100100100110111011222112211222222211111112221222212221112211111212111122211211221212221111111111111111111111111111111", "positions_angstrom": [[5.513, 0.102, 5.591], [9.505, 0.684, 9.773], [9.843, 4.357, 14.419], [6.615, 7.055, 10.081], [1.048, 9.253, 6.354], [4.401, 6.578, 8.479], [4.319, 3.796, 9.698], [0.268, 1.223, 5.55], [5.633, 1.22, 12.63], [9.171, 1.807, 7.536], [7.974, 6.078, 5.422], [5.666, 2.844, 12.321], [6.774, 4.021, 6.4], [9.333, 6.546, 8.164], [7.989, 0.376, 11.974], [2.059, 8.61, 8.668], [8.68, 8.88, 10.492], [5.366, 3.629, 8.482], [9.206, 6.507, 9.78], [2.837, 3.448, 9.042], [5.277, 7.603, 9.374], [8.251, 4.642, 6.2], [4.017, 5.181, 10.528], [7.955, 7.072, 12.215], [4.832, 3.851, 13.288], [6.03, 10.327, 8.605], [4.247, 4.987, 6.437], [6.174, 0.107, 10.192], [10.263, 1.562, 8.688], [2.604, 8.372, 10.187], [8.074, 7.434, 7.609], [4.642, 2.486, 6.183], [9.298, 1.867, 5.916], [9.106, 3.44, 5.478], [0.012, 10.352, 11.968], [2.879, 0.58, 6.09], [6.417, 0.038, 11.811], [2.632, 5.607, 11.3], [4.71, 0.629, 8.064], [7.489, 8.835, 5.495], [7.218, 3.34, 12.481], [4.408, 0.924, 6.474], [1.978, 6.981, 10.743], [1.539, 0.376, 11.796], [7.22, 0.104, 7.551], [4.416, 5.408, 13.6], [5.75, 8.758, 8.368], [9.016, 5.047, 7.59], [2.831, 7.26, 6.534], [1.812, 1.743, 10.974], [4.15, 5.572, 15.184], [1.318, 0.357, 6.47], [1.547, 7.996, 7.261], [1.614, 3.124, 10.122], [3.018, 5.748, 12.856], [1.566, 4.404, 11.109], [7.268, 7.373, 6.175], [4.265, 6.544, 6.857], [6.131, 9.047, 12.415], [5.257, 3.793, 6.869], [1.049, 0.831, 8.007], [6.651, 7.617, 13.042], [5.643, 7.14, 6.215], [7.098, 10.354, 5.94], [5.001, 2.874, 10.844], [4.209, 8.229, 10.396], [0.276, 7.023, 7.543], [9.184, 10.309, 11.065], [5.521, 6.471, 13.067], [0.251, 2.974, 9.293], [8.124, 0.929, 5.278], [8.123, 7.368, 10.63], [6.027, 1.4, 16.473], [0.241, 2.144, 24.033], [0.242, 7.399, 24.032], [5.494, 3.297, 24.455], [7.312, 2.579, 18.902], [5.566, 3.69, 19.157], [8.996, 8.549, 24.456], [8.993, 9.984, 22.928], [0.293, 1.158, 20.336], [9.033, 10.182, 20.781], [1.987, 8.547, 24.458], [7.241, 7.4, 24.036], [7.241, 0.895, 22.447], [3.741, 0.895, 22.445], [1.992, 4.733, 22.935], [5.492, 8.548, 24.464], [8.992, 6.106, 24.405], [5.514, 4.986, 20.756], [-0.012, 2.3, 18.592], [5.513, 7.47, 20.593], [5.559, 8.928, 19.145], [2.134, 9.363, 18.816], [7.28, 1.137, 20.379], [9.184, 7.362, 20.43], [7.245, 3.621, 22.64], [3.742, 6.146, 22.45], [0.245, 6.138, 22.452], [5.568, 4.076, 17.073], [0.243, 3.612, 22.642], [3.741, 7.397, 24.036], [5.489, 0.857, 24.402], [1.991, 9.982, 22.926], [9.213, 4.281, 17.113], [0.242, 8.862, 22.633], [1.995, 6.104, 24.406], [5.493, 4.737, 22.93], [0.505, 2.47, 16.056], [3.776, 1.238, 20.322], [7.264, 10.23, 18.953], [5.491, 9.985, 22.932], [8.996, 4.735, 22.934], [7.31, 6.328, 20.346], [1.935, 5.701, 20.796], [0.048, 5.278, 19.1], [9.03, 3.697, 19.223], [5.467, 10.225, 20.785], [1.99, 3.294, 24.463], [8.673, 8.688, 16.973], [3.742, 3.62, 22.646], [2.005, 2.134, 20.556], [0.906, 7.741, 19.319], [3.847, 6.305, 20.276], [7.324, 5.019, 18.703], [8.991, 0.854, 24.4], [3.743, 8.868, 22.647], [0.241, 0.888, 22.448], [9.086, 2.23, 20.674], [8.789, 4.868, 20.852], [7.241, 6.147, 22.452], [9.831, 2.852, 12.205], [8.877, 8.956, 19.084], [8.992, 3.296, 24.46], [5.49, 6.106, 24.404], [0.509, 10.413, 15.864], [7.242, 2.151, 24.029], [4.093, 1.199, 16.891], [7.241, 8.869, 22.645], [1.99, 0.852, 24.398], [3.741, 2.147, 24.031], [3.502, 4.545, 16.681], [2.058, 10.095, 20.616], [8.76, 1.669, 14.24], [1.441, 4.963, 16.368], [3.922, 5.122, 18.673], [0.372, 1.077, 17.182], [8.781, 3.119, 13.346], [1.982, 0.816, 17.73], [0.024, 4.121, 15.951], [8.79, 1.218, 16.92], [0.338, 6.405, 20.256], [1.902, 10.008, 14.747], [2.286, 9.676, 11.049], [0.076, 10.199, 18.652], [7.251, 7.736, 18.929], [5.896, 8.882, 16.968], [7.282, 8.82, 15.998], [7.188, 5.943, 16.026], [2.07, 0.558, 13.33], [7.245, 4.544, 16.716], [5.506, 2.281, 20.677], [3.33, 2.754, 16.004], [4.082, 2.404, 18.595], [7.64, 1.465, 15.772], [1.763, 8.498, 14.322], [3.278, 10.172, 15.788], [7.158, 7.851, 14.556], [7.469, 3.327, 15.453], [3.555, 7.932, 19.066], [7.399, 10.301, 15.134], [4.021, 10.372, 18.652]]}, "run_times": ["melt and quench of 2 cells with the learned potential PET-MAD, 64 runs (172 atoms): 2,081 to 5,936 s each on 4 vCPUs (AMD EPYC, Intel Xeon).", "r²SCAN relaxation, 128 runs (172 atoms): 104 to 733 s each on 16 vCPUs (AMD EPYC, Intel Xeon).", "HSE06 single point, 4 runs (172 atoms): 557 to 805 s each on 16 vCPUs (AMD EPYC)."]}